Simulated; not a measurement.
{"material": "A free film of tetragonal (P4₂/nmc) HfO2 with (101) faces, 5 layers of cations thick, in a 1×2 cell, at its crystal's own lattice, bare", "series": ["A free film of tetragonal (P4₂/nmc) HfO2 with (101) faces, 5 layers of cations thick, at its crystal's own lattice, bare. What changes is the cell, in which a larger one allows more reconstructions.", "A free film of a compound in the phase tetragonal (P4₂/nmc) with (101) faces, 5 layers of cations thick, in a 1×2 cell, at its crystal's own lattice, bare. What changes is the compound.", "A free film of tetragonal (P4₂/nmc) HfO2 with (101) faces, in a 1×2 cell, at its crystal's own lattice, bare. What changes is the thickness."], "method": "Plane-wave PAW DFT in VASP 6.6.1, with static nuclei and a 600 eV cutoff, on a neutral periodic film of Hf40O80 with 14 Å of vacuum and a dipole correction. It was cut from the crystal's r²SCAN+rVV10 structure (indexed on a cell of 3.565, 3.565 and 5.157 Å at 90.0°, 90.0° and 90.0°), with a face of 7.131 × 14.425 Å at 60.4°. Energies are on a 1×1 k-mesh that is shifted off Γ. Levels are on a 2×1 one with Γ, which can miss a band's edge, and so are HSE06's energies, as differences from r²SCAN+rVV10's. One-shot HSE06 is HSE06's energy and levels on r²SCAN+rVV10's orbitals, without self-consistency. There is no vibrational energy, substrate or electrode. The learned potential PET-MAD, with an electrostatic term of ours, relaxed 412 arrangements of a face on 1 cut between the layers of cations, with the inside held, and then 27 whole films. With its steps, r²SCAN+rVV10 relaxed 4 structures, and this is the lowest that keeps the phase. The others ended +0.00, +0.00 and -0.68 eV from it. No larger cell was searched, and no other phase unless the film fell into it. Every atom was free, with no symmetry. The other functionals' values are single points on that structure and on its crystal's. By our own marks, a film keeps its phase if at most a twentieth of its middle layers' bonds break, as few are new, and as vectors they lie within 0.3 Å of the crystal's on average, and keep 40% of the differences between their lengths. A bond that moves by over 1.2 Å counts as broken.", "known_errors": ["r²SCAN+rVV10's bare surface energies, as means over Wulff shapes, against 17 measured on oxides, nearly all by calorimetry on powders: 28% off on average (our mark is 25%), and 7 are too large in size; the changes between them are 79% off (mark 50%), and 37 of 49 go the right way. This missed our marks. The measurements disagree too: monoclinic ZrO2 has 3.45 J/m² by its heat of solution (Radha et al., 2009), and 1.93 by that of adsorbing water (Drazin and Castro, 2015).", "r²SCAN+rVV10's shifts of the outer atoms, against 18 from diffraction on TiO2, Al2O3, MgO and ZnO: 64% off on average (our mark is 40%), and 12 are too large in size; 16 of 18 have the right sign. This missed our marks.", "The crystals' ionisation energies in HSE06, one-shot or self-consistent, against 9 from photoemission on oxides and GaN: 7% off on average (our mark is 10%), and 3 are too large in size; the changes between them are 71% off (mark 50%), and 24 of 27 go the right way. This missed our marks.", "A search with twice the effort, from another seed, found a lower form, by over 0.02 J/m², in 0 of 40 bare films that keep their phase. The largest gain was 0.00 J/m², or 0% of their mean surface energy.", "The records give the forms so found, but a film with no such start may have missed as much.", "In PBEsol, Quantum ESPRESSO's energies for each area differ from VASP's by 1.1% on average, in 82 of our bare films.", "On average over the 348 of our bare HfO2 films that had both, one-shot HSE06 differs from self-consistent HSE06 by 0.3% in the energy for each area, +0.05 eV (+0.6%) in the ionisation energy and +0.13 eV (+2.5%) in the gap.", "Another code, our DFT code, with its own PAW files, puts the polar, antipolar and tetragonal crystals' r²SCAN+rVV10 energies over the monoclinic's within 2.1 meV per cation of VASP's, and within 3.5%."], "doubts": ["Some of these results are doubtful; see the notes after them."], "thickness_at_the_crystal's_density_nm": 1.47, "r²SCAN+rVV10_phase": "Of the 128 bonds that its middle has as cut, it has broken 0, and it has made 0 new. As vectors they lie 0.08 Å from the crystal's, and have 96% of the differences between their lengths. The coordination there is 6.8. So it keeps its phase. It is only metastable, as another film that was found lies 0.68 eV a cell (17 meV per cation) lower in r²SCAN+rVV10, at the same lattice. Of the 128 bonds that that one's middle has as cut, it has broken 16, and it has made 0 new. As vectors they lie 0.36 Å from the crystal's, and have 106% of the differences between their lengths. The coordination there is 6.7. So it has left its phase, as it was cut. Of the compound's crystals that we calculated, each turned and strained to fit, the nearest to its middle is tetragonal (P4₂/nmc), with the atoms a root-mean-square 0.31 Å off, and the next is cubic P-43m (the rhombohedral R3m phase before any strain), at 0.35 Å. That is no close fit.", "energies": {"about": "The film's energy over that of its crystal, for the area of its two faces, so it's their mean.", "surface_energy_J_per_m2": {"r²SCAN+rVV10": 1.544, "r²SCAN": 1.296, "PBEsol": 1.224, "LDA": 1.462, "one-shot HSE06": 1.171, "spread_as_percent_of_the_main_value": 24}, "the_compound's_usual_phase": "monoclinic (P2₁/c)", "the_film's_energy_over_that_phase's_crystal_meV_per_cation": {"r²SCAN+rVV10": 558.5, "r²SCAN": 509.0, "PBEsol": 476.3, "LDA": 522.5, "one-shot HSE06": 482.3}, "its_own_crystal's_part_of_that_meV_per_cation": {"r²SCAN+rVV10": 127.8, "r²SCAN": 147.5, "PBEsol": 134.8, "LDA": 114.6, "one-shot HSE06": 155.5}}, "r²SCAN+rVV10_stress": {"about": "The film's stress beyond its crystal's, as the mean of its two faces. It's positive where a face would shrink, and x is along the cell's first axis.", "surface_stress_N_per_m": {"xx": 3.43, "yy": 4.88, "xy": 0.02}}, "levels_eV": {"the_top's_vacuum_over_the_bottom's": {"r²SCAN+rVV10": -0.01, "r²SCAN": -0.01, "PBEsol": -0.01, "LDA": -0.01}, "about_the_edges": "Against the vacuum beside each face. The film's own edges are its last filled and first empty levels, wherever in the film they lie. The crystal's edges are those of the bulk, placed by the mean potential at the middle layers' cations, so they leave out surface states and confinement.", "the_film's_own_edges": {"r²SCAN+rVV10": {"top": {"ionisation_energy": 7.28, "electron_affinity": 2.33}, "bottom": {"ionisation_energy": 7.29, "electron_affinity": 2.34}, "gap": 4.95}, "one-shot HSE06": {"top": {"ionisation_energy": 8.02, "electron_affinity": 1.86}, "bottom": {"ionisation_energy": 8.02, "electron_affinity": 1.87}, "gap": 6.16}}, "the_crystal's_edges": {"r²SCAN+rVV10": {"top": {"ionisation_energy": 7.61, "electron_affinity": 2.43}, "bottom": {"ionisation_energy": 7.61, "electron_affinity": 2.43}, "gap": 5.18}, "one-shot HSE06": {"top": {"ionisation_energy": 8.31, "electron_affinity": 1.97}, "bottom": {"ionisation_energy": 8.32, "electron_affinity": 1.97}, "gap": 6.35}}}, "r²SCAN+rVV10_structure": {"about": "Coordinations are Hoppe's effective ones, with their weighted bond lengths. An anion's charge is Bader's, with its hydrogens'. A face's anions are those down to 1.2 Å under its outer layer of cations.", "space_group_within_0.05_A": "P-1", "its_cut_leaves_two_like_faces": true, "the_crystal": {"coordination": 6.8, "bond_A": 2.143, "bader_charge_e": 2.68, "anions": ["16 O on 4 cations at 2.21 Å, -1.34 e"]}, "layers_of_cations_from_the_top": {"coordination": [5.8, 6.9, 6.8, 6.9, 5.8], "bond_A": [2.126, 2.141, 2.144, 2.141, 2.126], "bader_charge_e": [2.65, 2.68, 2.68, 2.68, 2.65]}, "spacings_between_them_A": [2.89, 2.93, 2.929, 2.89], "their_changes_from_the_crystal's_percent": [-1.4, -0.1, -0.1, -1.5], "each_face's_anions_and_any_foreign_ones_inside": {"top": ["2 O on 2 cations at 2.03 Å, -1.28 e", "7 O on 3 cations at 2.19 Å, -1.34 e", "7 O on 4 cations at 2.20 Å, -1.34 e"], "bottom": ["2 O on 2 cations at 2.04 Å, -1.28 e", "7 O on 3 cations at 2.19 Å, -1.34 e", "7 O on 4 cations at 2.20 Å, -1.33 e"]}, "cell_A": [[7.131, 0.0, 0.0], [7.131, 12.539, 0.0], [0.0, 0.0, 27.7]], "fractional_positions": {"O": "0.3718 0.3195 0.7473; 0.4860 0.8166 0.7467; 0.9635 0.8039 0.7415; 0.9310 0.3037 0.7403; 0.4900 0.0325 0.7348; 0.9411 0.5348 0.7342; 0.4490 0.5357 0.7337; 0.9785 0.0358 0.7334; 0.6055 0.1558 0.6874; 0.5815 0.6541 0.6869; 0.0905 0.6377 0.6867; 0.1355 0.1369 0.6866; 0.6143 0.3588 0.6814; 0.1649 0.8587 0.6812; 0.6534 0.8641 0.6773; 0.1174 0.3659 0.6765; 0.7393 0.4784 0.6401; 0.8003 0.9781 0.6401; 0.2907 0.9702 0.6363; 0.2685 0.4711 0.6355; 0.8264 0.1925 0.6286; 0.2873 0.6934 0.6283; 0.7929 0.6955 0.6262; 0.3128 0.1965 0.6258; 0.4575 0.3024 0.5838; 0.9370 0.8108 0.5837; 0.4380 0.8030 0.5836; 0.9375 0.3118 0.5833; 0.4918 0.0235 0.5754; 0.9559 0.5236 0.5753; 0.9888 0.0252 0.5743; 0.4623 0.5263 0.5737; 0.0889 0.6393 0.5323; 0.6258 0.1360 0.5320; 0.1302 0.1389 0.5317; 0.5996 0.6377 0.5306; 0.1541 0.3526 0.5218; 0.6395 0.8556 0.5215; 0.1401 0.8562 0.5204; 0.6405 0.3584 0.5201; 0.7841 0.4661 0.4798; 0.2837 0.9687 0.4793; 0.7841 0.9689 0.4784; 0.2703 0.4720 0.4782; 0.8249 0.1868 0.4694; 0.2940 0.6857 0.4683; 0.7983 0.6885 0.4679; 0.3347 0.1854 0.4676; 0.9618 0.2983 0.4262; 0.4351 0.7994 0.4256; 0.4683 0.3009 0.4247; 0.9326 0.8010 0.4245; 0.4866 0.5130 0.4167; 0.9857 0.0215 0.4162; 0.9673 0.5221 0.4161; 0.4867 0.0144 0.4161; 0.1116 0.6281 0.3741; 0.6311 0.1294 0.3735; 0.1363 0.1313 0.3716; 0.5982 0.6320 0.3714; 0.1560 0.3533 0.3644; 0.1334 0.8543 0.3635; 0.6243 0.8468 0.3600; 0.6838 0.3466 0.3599; 0.3064 0.4587 0.3233; 0.7705 0.9607 0.3225; 0.2596 0.9658 0.3189; 0.8100 0.4657 0.3186; 0.2893 0.6874 0.3134; 0.3333 0.1866 0.3132; 0.8419 0.1713 0.3129; 0.8185 0.6691 0.3126; 0.4457 0.7889 0.2666; 0.9749 0.2891 0.2662; 0.4826 0.2897 0.2657; 0.9345 0.7922 0.2651; 0.4936 0.5206 0.2596; 0.4605 0.0205 0.2584; 0.9389 0.0085 0.2534; 0.0514 0.5053 0.2527", "Hf": "0.8108 0.9552 0.7129; 0.7752 0.4566 0.7125; 0.3168 0.9568 0.7116; 0.2689 0.4574 0.7112; 0.2965 0.2199 0.7096; 0.7631 0.7166 0.7096; 0.2637 0.7057 0.7069; 0.8257 0.2046 0.7064; 0.6371 0.1250 0.6072; 0.6234 0.3781 0.6071; 0.1200 0.8765 0.6071; 0.6109 0.6246 0.6063; 0.1128 0.6214 0.6060; 0.1457 0.1197 0.6059; 0.6194 0.8714 0.6036; 0.1383 0.3709 0.6026; 0.9598 0.2892 0.5009; 0.9531 0.5412 0.5002; 0.9654 0.0369 0.5002; 0.9601 0.7869 0.5001; 0.4637 0.0378 0.4998; 0.4714 0.2834 0.4997; 0.4585 0.7875 0.4997; 0.4648 0.5353 0.4990; 0.2865 0.4535 0.3973; 0.8045 0.9530 0.3962; 0.2788 0.7049 0.3940; 0.3113 0.2030 0.3939; 0.8129 0.2001 0.3936; 0.3039 0.9482 0.3930; 0.8010 0.4466 0.3929; 0.7874 0.6996 0.3927; 0.5990 0.6198 0.2935; 0.1602 0.1186 0.2930; 0.6607 0.1084 0.2904; 0.1277 0.6047 0.2904; 0.1547 0.3672 0.2888; 0.1076 0.8680 0.2883; 0.6490 0.3677 0.2875; 0.6137 0.8693 0.2871"}}, "notes_on_the_results": {"doubts": ["No barrier towards the lower film was calculated, so this one may only rest on a shoulder on the way there."]}, "run_times": ["a crystal's r²SCAN+rVV10 relaxation in VASP, with steps from PET-MAD, 6 runs (12 atoms): 264 to 519 s each on 8 vCPUs (AMD EPYC).", "a search of the faces with the learned potential PET-MAD, 4 runs (60 to 120 atoms): 212 to 779 s each on 16 vCPUs (AMD EPYC, Intel Xeon).", "a film's r²SCAN+rVV10 relaxation in VASP, with steps from PET-MAD, 3 runs (60 atoms): 738 to 1,629 s each on 16 vCPUs (AMD EPYC, Intel Xeon).", "a film's r²SCAN+rVV10 relaxation in VASP, with steps from PET-MAD, 4 runs (120 atoms): 1,187 to 1,771 s each on 32 vCPUs (AMD EPYC, Intel Xeon).", "relaxations with the learned potential PET-MAD (60 atoms): 65 s on 8 vCPUs (AMD EPYC).", "a film's single points in VASP, in r²SCAN+rVV10, r²SCAN, PBEsol and the LDA, with Bader's charges by critic2 (120 atoms): 1,824 s on 32 vCPUs (AMD EPYC).", "a film's one-shot HSE06 single point in VASP, after one in r²SCAN+rVV10 (120 atoms): 1,708 s on 32 vCPUs (AMD EPYC).", "a crystal's single points in VASP, in r²SCAN+rVV10, r²SCAN, PBEsol and the LDA, with Bader's charges by critic2, 2 runs (12 to 24 atoms): 288 to 351 s each on 8 vCPUs (AMD EPYC).", "a crystal's one-shot HSE06 single point in VASP, after one in r²SCAN+rVV10 (24 atoms): 282 s on 16 vCPUs (AMD EPYC).", "a crystal's one-shot HSE06 single point in VASP, after one in r²SCAN+rVV10, 2 runs (12 atoms): 135 to 157 s each on 8 vCPUs (AMD EPYC).", "a crystal's r²SCAN+rVV10 relaxation in VASP, with steps from PET-MAD, 3 runs (12 to 24 atoms): 415 to 482 s each on 16 vCPUs (AMD EPYC).", "a crystal's single points in VASP, in r²SCAN+rVV10, r²SCAN, PBEsol and the LDA, with Bader's charges by critic2 (12 atoms): 176 s on 16 vCPUs (AMD EPYC)."]}